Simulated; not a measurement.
{"formula": "YScPt2Ga4", "space_group": "Amm2", "property": "Bader charges", "method": {"name": "r²SCAN, with Bader's analysis of the density", "program": "our DFT code", "known_error": "In our tests on over 100 crystals, our DFT code's and VASP's mean charges of an element differed by 0.01 e in the median, and by about 0.3 e at most, in perchlorates, where our DFT code's match a calculation with all the electrons."}, "notes": ["Sites are numbered by element in the order of the structure's list, and are given only where an element's atoms differ by 0.05 e or more.", "A Bader charge is not an oxidation state: in a salt it's usually smaller, and in an alloy it also counts how the atoms share the space.", "Our own script averages the atoms' charges, and gives any maximum of the density on a bond between two like atoms of a non-metal or metalloid to those atoms.", "Electrons between the atoms, as in an electride, count as an atom's unless the density has a maximum there.", "The values leave out spin–orbit coupling."], "structure": {"cell": {"a": 6.584, "b": 4.303, "c": 9.94}, "sites": [["Y", "2a", 0, 0, 0], ["Sc", "2b", 0.5, 0, 0.1705], ["Pt", "2a", 0, 0, 0.2878], ["Pt", "2b", 0.5, 0, 0.8823], ["Ga", "4c", 0.2037, 0, 0.7122], ["Ga", "4c", 0.3052, 0, 0.4529]], "relaxed_in": "r²SCAN", "starting_structure": "a calculated one from the Open Quantum Materials Database"}, "values": {"mean_charges_e": {"Y": 1.72, "Sc": 1.61, "Pt": -1.7, "Ga": 0.02}, "charges_of_unlike_sites_e": {"Pt1": -1.67, "Pt2": -1.73, "Ga1": -0.01, "Ga2": 0.05}, "mean_basin_volumes_Å3": {"Y": 14.7, "Sc": 11.7, "Pt": 24.5, "Ga": 16.3}}, "ground_state": {"method": "r²SCAN", "program": "our DFT code", "energy_above_hull_meV_per_atom": 7, "magnetic_order": "none"}, "run_times": {"this_property": ["Our DFT code, r²SCAN single point with Bader charges (8 atoms, 600 k-points): 60 s on 4 vCPUs (AMD EPYC)."]}}